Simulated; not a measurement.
{"formula": "NiIrSi2", "space_group": "Pmm2", "property": "Mössbauer parameters", "of": {"nucleus": "193Ir"}, "method": {"name": "r²SCAN", "program": "dft", "known_error": "These runs use's own PAW data, which differ from the ground state's."}, "notes": ["Spin–orbit coupling is left out, which can move the gradients at and beside Ir. In our tests it moved some heavy elements' by next to nothing, and Bi's in Bi₂Se₃ by over half.", "Where the asymmetry is near 1, the signs and Vzz's axis say little."], "structure": {"cell": {"a": 2.908, "b": 3.475, "c": 4.936}, "sites": [["Ni", "1a", 0, 0, 0], ["Ir", "1d", 0.5, 0.5, 0.3469], ["Si", "1a", 0, 0, 0.5357], ["Si", "1d", 0.5, 0.5, 0.848]], "relaxed_in": "r²SCAN", "starting_structure": "a calculated one from the Alexandria database"}, "values": {"sites": {"Ir": {"isomer_shift_mm_per_s": -0.22, "quadrupole_splitting_mm_per_s": -2.3, "Vzz_1e21_V_per_m2": -13.5, "asymmetry": 0.81, "Vzz_axis": "along c (towards a neighbouring Si)"}}}, "ground_state": {"method": "r²SCAN", "program": "dft", "energy_above_hull_meV_per_atom": 140, "magnetic_order": "none"}, "notes_on_the_results": {"notes": ["The parameters are for atoms at rest. Velocities are for the γ ray of 73 keV. The splitting has the sign of eQVzz, for the ground level's tabulated quadrupole moment Q of +751 mb (Stone, IAEA, INDC(NDS)-0833, 2021).", "By Löwdin's projections in the DFT code, Ir's d orbitals hold 8.14 electrons, and dxy + dx²−y² − (dxz + dyz)/2 − dz² is +0.01, with z along the axis of Vzz. These counts move charge from anions to cations, so they compare only between sites with like neighbours, and to about 0.03 electron. A positive imbalance makes Vzz more positive, but uneven p orbitals, which aren't counted, often outweigh it.", "The isomer shift is against Ir metal, from the density at the nucleus by a straight line that is fitted to the measured shifts of 7 sites. So few sites make the known error itself unsure, and five of them are complex ions, which we calculated in salts of our own choice.", "The remaining notes are on the crystal's structure and ground state.", "Another structure of this formula, one from our own calculations in space group Pmn2_1, lies 140 meV per atom below the crystal."]}, "run_times": {"this_property": ["r²SCAN single point with electric field gradients (4 atoms, 19,872 k-points): 2.5 min on 4 vCPUs (Intel Xeon).", "r²SCAN single point with electric field gradients on a coarser k-mesh as a check (4 atoms, 7,752 k-points): 35 s on 4 vCPUs (Intel Xeon).", "r²SCAN single point (4 atoms, 4,160 k-points): 77 s on 4 vCPUs (Intel Xeon).", "Together these used 17 vCPU-minutes."]}}